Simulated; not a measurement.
{"formula": "Na2PSeS2", "space_group": "C2/m", "property": "electric field gradients and quadrupole couplings", "method": {"name": "r²SCAN", "program": "dft", "known_error": "In our tests on 74 crystals, 83 quadrupole couplings of various elements lay typically 10% from the measured ones, and within 25% four times in five, though small ones can be far off."}, "notes": ["The gradients are for atoms at rest. Vzz is the tensor's principal value of largest size. A coupling is the size of eQVzz/h, for the isotope's tabulated quadrupole moment Q (Stone, IAEA, INDC(NDS)-0833, 2021). A site's number counts its element's sites in the structure's order.", "The remaining notes are on the crystal's structure and ground state.", "The gap in r²SCAN is typically 20 to 30% too narrow, by our tests."], "structure": {"cell": {"a": 6.891, "b": 11.255, "c": 7.554, "beta": 105.17}, "sites": [["Na", "4g", 0, 0.1651, 0], ["Na", "4h", 0, 0.3048, 0.5], ["P", "4i", 0.4468, 0, 0.8432], ["Se", "4i", 0.2808, 0, 0.2553], ["S", "8j", 0.2155, 0.3487, 0.2259]], "relaxed_in": "r²SCAN", "starting_structure": "a calculated one, made by putting other elements into a structure from the Materials Project or the Crystallography Open Database and relaxing it with the learned potential PET-OMat"}, "values": {"sites": {"Na1": {"Vzz_1e21_V_per_m2": 0.191, "asymmetry": 0.71, "Vzz_axis": "towards a neighbouring S", "isotope": "23Na", "quadrupole_coupling_size_MHz": 0.479, "highest_NQR_line_MHz": 0.259}, "Na2": {"Vzz_1e21_V_per_m2": -0.5, "asymmetry": 0.22, "Vzz_axis": "at 14° to its shortest bond (to S)", "isotope": "23Na", "quadrupole_coupling_size_MHz": 1.27, "highest_NQR_line_MHz": 0.639}, "P": {"Vzz_1e21_V_per_m2": -0.41, "asymmetry": 0.62}, "Se": {"Vzz_1e21_V_per_m2": 48.7, "asymmetry": 0.09}, "S": {"Vzz_1e21_V_per_m2": 19.5, "asymmetry": 0.15, "isotope": "33S", "quadrupole_coupling_size_MHz": 32.7, "highest_NQR_line_MHz": 16.4}}}, "ground_state": {"method": "r²SCAN", "program": "dft", "energy_above_hull_meV_per_atom": 0, "magnetic_order": "none"}, "run_times": {"this_property": ["r²SCAN single point with electric field gradients (12 atoms, 180 k-points): 4 s on 16 vCPUs (AMD EPYC)."]}}